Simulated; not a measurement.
{"formula": "BiAlTeCl4", "space_group": "I-4", "property": "refractive index and optical absorption", "method": {"name": "r²SCAN+rVV10 by independent particles, moved to HSE06's gap, without excitons, local fields, phonons or spin–orbit coupling", "program": "dft", "known_error": "In our test on PbTe, whose gap spin–orbit coupling nearly closes, this method falsely made it a solar cell of 28% efficiency."}, "notes": ["If p, d or f levels of Bi and Te form a band edge, spin–orbit coupling mixes them, which can brighten a weak or forbidden transition, though not one that parity forbids, and can shrink the spread between polarisations.", "The onsets share the error of HSE06's gap. In our tests on 56 compounds of Tl, Pb or Bi, HSE06 without spin–orbit coupling missed the measured gap by 0.5 eV on average, and was usually too wide.", "Coordinates of k are in the reciprocal axes of the conventional cell.", "The remaining notes are on the crystal's structure and ground state.", "Without spin–orbit coupling, the gap in r²SCAN+rVV10 of a compound of Pb, Bi or Po can be far wider than the real one, as it is in PbTe and Bi₂Te₃.", "With spin–orbit coupling a gap in r²SCAN+rVV10 is usually too narrow, so it needn't be nearer the real one than the gap without."], "caution": "Some of these results are doubtful; see the notes after them.", "values": {"refractive_index_at_long_wavelengths": 2.19, "electronic_permittivity": 4.79, "refractive_index_at_589_nm": 2.33, "refractive_index_at_589_nm_by_polarisation": {"across c": 2.32, "along c": 2.35}, "birefringence_at_long_wavelengths": 0.025, "birefringence_at_589_nm": 0.032, "abbe_number": 11, "onset_of_direct_absorption_at_1_per_μm_eV": 3.01, "onset_above_band_gap_eV": 0.18, "onset_of_direct_absorption_at_10_per_μm_eV": 3.82, "direct_absorption_at_589_nm_per_μm": 0, "efficiency_of_an_ideal_solar_cell_0.5_μm_thick_by_direct_absorption_percent": 3.8}, "structure": {"cell": {"a": 12.208, "c": 11.465}, "sites": [["Bi", "8g", 0.0581, 0.1652, 0.1242], ["Al", "8g", 0.0728, 0.2997, 0.4576], ["Te", "8g", 0.0556, 0.1585, 0.8612], ["Cl", "8g", 0.0487, 0.1366, 0.3877], ["Cl", "8g", 0.0781, 0.6326, 0.5142], ["Cl", "8g", 0.112, 0.6477, 0.1848], ["Cl", "8g", 0.1845, 0.2947, 0.6028]], "relaxed_in": "r²SCAN+rVV10", "starting_structure": "a measured one from the Crystallography Open Database"}, "ground_state": {"method": "r²SCAN+rVV10", "program": "dft", "energy_above_hull_meV_per_atom": 10, "magnetic_order": "none"}, "notes_on_the_results": {"notes": ["Spin–orbit coupling takes much of HSE06's gap, so this spectrum, which lacks it, may be far from the real one.", "Every transition is moved up by 0.43 eV, which makes the least direct gap 2.86 eV, as in HSE06. The band gap in HSE06 is 2.83 eV, and without phonons nothing is absorbed between the two.", "The transition across r²SCAN+rVV10's least direct gap, at the zone-boundary point k = (0.5, 0.5, 0), is forbidden or nearly so: its Kane energy 2|p|²/m is under 0.01 eV. The first transition at that point whose mean Kane energy is 1 eV or more lies 1.26 eV higher.", "Some polarisation reaches 1 per μm at 3.00 eV, and at 3.17 eV all of them do, a spread of 0.17 eV. By axis, it is first reached at 3.00 eV across c and 3.17 eV along c. In between, the strongest absorption falls back to 1.3 per μm, at 3.09 eV.", "Up to 10 eV, the mean ε₂, smoothed, has peaks of 16 at 4.8 eV, 1.2 at 6.6 eV and 3.7 at 9.2 eV.", "Sunlight (AM1.5G) offers 2.9 mA/cm² above the band gap of 2.83 eV, of which a film 500 nm thick on a mirror, with no reflection at its front, absorbs 1.6. With only the radiative loss of a perfect absorber with that gap, a film's efficiency would be 3.8%.", "Spin–orbit coupling, which is left out, narrows the least direct gap by 1.42 eV, and may move the onsets by as much. The absorption at 589 nm could then be much stronger. The Abbe number would be lower, with the edge so near to blue light. A solar cell's efficiency could be far from this one."]}, "run_times": {"this_property": ["HSE06 single point with band energies (28 atoms, 16 k-points, bands at 2 k-points): 1.9 min on 32 vCPUs (AMD EPYC).", "r²SCAN+rVV10 single point with independent-particle optics, 2 runs (28 atoms, 3×3×3 k-mesh): 38 s (1 k-point for the optics, 53 empty bands) and 7.4 min (149 empty bands) on 16 vCPUs (AMD EPYC).", "Together these used 3.1 vCPU-hours."]}}